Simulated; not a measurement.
{"material": "amorphous Ge₃₁Si₁₃In₁₂Se₄₄", "family": "selector and phase-change alloys", "design": {"base": "Se", "second": "Ge", "second_percent": 31, "third": "In", "third_percent": 12, "fourth": "Si", "fourth_percent": 13}, "nominal_atomic_percent": {"Ge": 31.0, "In": 12.0, "Se": 44.0, "Si": 13.0}, "method": "One cell of this glass, which learned potentials quenched from the melt and DFT then relaxed. One cell's values scatter about the glass's. The melts were cooled under a load, which was chosen to bring six trial glasses near their measured densities. So fast a quench leaves more disorder than a real glass has, and the composition may really crystallise or unmix. VASP then calculated the cells in r²SCAN+rVV10 at one k-point, without spin. A cell counts as relaxed if no force is over 0.15 eV/Å. A learned potential proposes how the ions follow a strain or a field, and directions in which it slides are pinned. That can leave one cell's modulus a fifth too high. The moduli are Voigt's averages, an upper bound. Neighbours are counted within 0.4 Å of the sum of their covalent radii but not across four-membered rings, and their means are over the atoms. The mean bond length averages each kind of bond's median. The formation energy is from the elements' crystals and molecules, whose runs had their own cutoff and k-meshes, with no correction. The electrons' responses are plain r²SCAN's. The spectrum is of independent electrons on a finer mesh, with the empty bands raised by HSE06's shift. Tauc's line is fitted where α is 100,000 to 400,000 per cm. The index is at 1550 nm, from that spectrum alone. The index leaves out the defects' absorption, below the Tauc gap or under 0.25 eV in r²SCAN. A nearly gapless cell's index can be a fifth from the others'.", "check_against_measurements": {"summary": "Against measurements on chalcogenide films and glasses, this method's mean error, and its root-mean-square error in a change, were: density 3% low and 4% (32 cases, and 1 with no value); Young's modulus 14% low and 20% (32 cases); index 7% high and 11% (18 cases); dielectric constant κ 4% high and 24% (8 cases, and 2 with no value); Tauc gap 22% low and 29% (27 cases). Over amorphous materials of all sorts, they were 1% high and 2% for 50 bond lengths, and 1% high and 13% for 53 coordination numbers. Between like materials the Tauc gap did no better than predicting no change. There were too few cases to judge dielectric constant κ. No formation energy or thermal conductivity was compared.", "properties": {"density": {"bar": "met", "least_change_taken_as_resolved": "10%"}, "Young's modulus": {"bar": "missed, with an error in a change of 20%, against a bar of 13% and 44% for predicting no change", "least_change_taken_as_resolved": "22%"}, "refractive index": {"bar": "missed, with an error in a change of 11%, against a bar of 3.5% and 22% for predicting no change", "least_change_taken_as_resolved": "13%"}, "mean bond length": {"bar": "missed, with an error in a change of 2.7% among films, against a bar of 2% and 22% for predicting no change", "least_change_taken_as_resolved": "4%"}, "mean coordination number": {"bar": "missed, with an error in a change of 13% (15% among films), against a bar of 10% and 69% for predicting no change", "least_change_taken_as_resolved": "17%"}}, "failed": {"Tauc gap, between like materials": "an error in a change of 29%, against a bar of 9% and 24% for predicting no change"}}, "atoms_in_the_cell": {"Ge": 31, "In": 12, "Se": 44, "Si": 13}, "density_g_per_cm3": 4.782, "youngs_modulus_gpa": 38.333, "mean_coordination": 3.16, "mean_bond_length_angstrom": 2.513, "formation_energy_ev_per_atom": -0.196, "bulk_modulus_gpa": 28.595, "shear_modulus_gpa": 15.014, "failures": [], "structure_from_the_learned_potential": {"cubic_cell_side_angstrom": 13.814, "positions_angstrom": {"Ge": [[1.763, 0.082, 13.681], [10.031, 7.382, 11.034], [9.994, 0.72, 10.58], [3.061, 5.306, 12.897], [6.432, 1.145, 8.639], [12.166, 13.699, 11.806], [7.002, 3.777, 4.306], [6.164, 3.132, 11.641], [4.574, 11.943, 10.036], [7.01, 12.86, 7.137], [12.956, 0.251, 2.117], [2.126, 12.359, 9.816], [9.452, 9.847, 1.605], [12.762, 13.794, 4.714], [7.284, 6.525, 7.382], [2.723, 4.968, 10.418], [0.672, 12.632, 11.824], [5.008, 6.546, 13.735], [4.33, 0.276, 13.638], [5.161, 2.942, 2.506], [12.77, 6.751, 1.656], [6.21, 8.554, 12.764], [13.679, 3.892, 11.027], [7.52, 7.025, 11.351], [5.954, 4.691, 6.327], [5.056, 4.437, 9.818], [0.165, 1.887, 0.499], [6.943, 5.196, 12.888], [0.675, 6.385, 11.453], [1.052, 5.662, 0.535], [9.794, 6.639, 7.198]], "In": [[8.223, 10.431, 6.551], [12.43, 4.062, 8.692], [7.913, 11.781, 12.439], [0.652, 8.977, 4.659], [9.621, 4.324, 5.726], [4.764, 9.846, 2.695], [1.833, 4.809, 7.524], [1.658, 0.623, 8.201], [4.145, 8.189, 6.696], [2.345, 0.53, 3.594], [2.583, 8.783, 12.442], [8.303, 1.38, 4.265]], "Se": [[0.96, 6.505, 3.88], [1.209, 12.632, 1.89], [12.803, 1.159, 8.359], [6.612, 8.299, 5.844], [3.59, 3.217, 0.312], [8.163, 12.053, 1.548], [1.876, 2.659, 10.58], [9.426, 9.371, 4.23], [12.451, 8.89, 6.31], [11.758, 12.636, 0.404], [10.707, 6.858, 13.62], [11.008, 12.315, 5.38], [10.066, 5.242, 9.196], [8.687, 0.477, 12.769], [7.303, 8.674, 1.142], [9.735, 1.595, 6.628], [10.538, 3.316, 12.591], [2.92, 9.969, 5.314], [1.555, 10.317, 8.73], [7.943, 2.589, 9.849], [7.161, 2.386, 1.21], [7.747, 5.643, 3.012], [2.125, 9.146, 1.426], [8.769, 12.545, 9.695], [5.226, 0.366, 10.584], [3.152, 2.284, 6.802], [0.034, 10.295, 12.24], [9.027, 9.101, 8.806], [4.261, 8.072, 9.304], [11.837, 4.506, 2.298], [6.48, 13.473, 4.879], [1.744, 3.059, 3.67], [4.143, 11.517, 13.683], [3.83, 5.727, 5.718], [12.896, 10.166, 2.909], [1.113, 13.134, 5.602], [4.986, 11.612, 7.698], [10.27, 1.334, 2.453], [12.094, 11.26, 9.084], [10.064, 10.158, 12.181], [13.113, 7.595, 9.667], [12.524, 3.919, 5.975], [4.527, 6.509, 2.327], [4.676, 0.44, 2.411]], "Si": [[8.094, 4.493, 1.051], [11.538, 10.166, 4.69], [12.583, 2.276, 12.45], [5.088, 3.018, 7.855], [1.554, 3.518, 1.452], [10.388, 4.74, 0.582], [11.995, 1.705, 6.283], [6.044, 6.626, 9.461], [5.551, 10.817, 12.051], [13.578, 9.78, 10.004], [10.095, 10.725, 9.987], [2.283, 7.002, 2.058], [9.705, 13.586, 0.915]]}}, "structure_relaxed_by_dft": {"cubic_cell_side_angstrom": 13.74, "positions_angstrom": {"Ge": [[1.636, 0.07, 13.513], [10.117, 7.429, 11.532], [9.883, 0.75, 10.488], [3.021, 5.328, 12.747], [6.448, 1.143, 8.532], [12.01, 13.555, 11.695], [7.691, 4.074, 4.744], [6.213, 2.946, 11.755], [4.577, 11.825, 9.883], [6.968, 12.861, 6.965], [12.889, 0.182, 2.103], [2.135, 12.268, 9.698], [9.229, 9.798, 1.635], [12.687, 13.657, 4.656], [7.283, 6.589, 7.441], [2.737, 4.95, 10.211], [0.607, 12.513, 11.663], [5.043, 6.379, 13.692], [4.142, 0.324, 13.426], [4.753, 3.089, 2.535], [12.714, 6.678, 1.892], [6.129, 8.475, 12.824], [13.702, 3.781, 10.933], [7.587, 7.025, 11.479], [5.994, 4.757, 6.364], [5.165, 4.367, 9.941], [0.011, 1.844, 0.464], [7.007, 5.081, 12.881], [0.654, 6.278, 11.379], [0.974, 5.659, 0.464], [9.822, 7.072, 7.226]], "In": [[8.191, 10.45, 6.421], [12.799, 4.121, 8.424], [7.758, 11.809, 12.392], [0.776, 8.939, 4.352], [9.57, 3.944, 6.6], [4.714, 10.607, 2.592], [1.79, 4.771, 7.241], [1.758, 0.76, 8.28], [4.091, 8.262, 6.823], [2.31, 0.401, 3.509], [2.695, 8.738, 12.48], [7.954, 1.571, 3.96]], "Se": [[1.001, 6.334, 3.928], [1.156, 12.458, 1.762], [12.816, 1.166, 8.263], [6.536, 8.328, 5.891], [3.475, 3.145, 0.236], [8.016, 12.076, 1.513], [2.009, 2.506, 10.565], [9.378, 9.194, 4.211], [12.55, 8.84, 6.135], [11.623, 12.568, 0.415], [10.385, 6.948, 0.308], [10.884, 12.153, 5.153], [10.255, 5.175, 8.864], [8.596, 0.627, 12.711], [6.938, 8.803, 1.359], [9.638, 1.245, 6.649], [10.562, 3.625, 12.321], [2.981, 9.929, 5.213], [1.536, 10.252, 8.552], [7.922, 2.632, 9.743], [6.983, 2.47, 1.446], [8.0, 5.777, 3.117], [2.353, 8.968, 1.583], [8.648, 12.417, 9.672], [5.224, 0.311, 10.438], [3.217, 2.337, 6.729], [0.06, 10.15, 12.113], [8.881, 9.066, 8.735], [4.254, 8.0, 9.446], [11.893, 4.321, 2.261], [6.304, 13.469, 4.756], [1.613, 2.949, 3.604], [3.881, 11.424, 13.39], [3.852, 5.773, 5.752], [12.751, 9.987, 2.666], [1.093, 12.955, 5.513], [4.943, 11.618, 7.527], [10.19, 1.361, 2.474], [12.036, 11.153, 8.966], [10.016, 10.03, 12.119], [13.058, 7.474, 9.46], [12.176, 3.813, 5.724], [4.558, 6.138, 2.344], [4.548, 0.431, 2.195]], "Si": [[8.092, 4.481, 1.197], [11.515, 10.021, 4.54], [12.425, 2.248, 12.285], [5.132, 3.059, 7.847], [1.411, 3.48, 1.382], [10.344, 4.646, 0.65], [11.858, 1.587, 6.218], [6.108, 6.599, 9.567], [5.45, 10.667, 11.933], [13.531, 9.636, 9.858], [10.061, 10.649, 9.908], [2.353, 6.769, 2.083], [9.608, 13.594, 0.915]]}}, "run_times": ["melt and quench on a learned NEP in LAMMPS, and an anneal on PET-MAD-S 1.6, 6 runs (100 atoms): 1,236 to 1,389 s each on 4 vCPUs (AMD EPYC).", "r²SCAN+rVV10 relaxation in VASP, 6 runs (100 atoms): 505 to 2,259 s each on 16 vCPUs (AMD EPYC, Intel Xeon).", "r²SCAN response to a field in VASP, 3 runs (100 atoms): 1,154 to 2,498 s each on 16 vCPUs (AMD EPYC, Intel Xeon).", "r²SCAN+rVV10 force constants in VASP, 3 runs (100 atoms): 667 to 697 s each on 16 vCPUs (AMD EPYC, Intel Xeon).", "r²SCAN+rVV10 elastic constants in VASP, 6 runs (100 atoms): 656 to 1,289 s each on 16 vCPUs (AMD EPYC, Intel Xeon).", "HSE06 levels in VASP, 4 runs (100 atoms): 126 to 253 s each on 16 vCPUs (AMD EPYC, Intel Xeon).", "r²SCAN optical spectrum in VASP, 4 runs (100 atoms): 347 to 487 s each on 16 vCPUs (AMD EPYC).", "r²SCAN response to a field in VASP, with no result: 5,578 s on 16 vCPUs (AMD EPYC)."]}